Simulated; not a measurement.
{"formula": "CdTe", "space_group": "F-43m", "property": "an insulator's gap by self-consistent GW, with excitons in the screening", "method": {"name": "QSGW with the vertex, starting from the crystal as relaxed in r²SCAN+rVV10", "program": "VASP 6.6.1; our DFT code", "as_run": ["QSGW with the vertex, by VASP on top of our DFT code's G₀W₀, on the structure that r²SCAN+rVV10 relaxed in our DFT code, without spin–orbit coupling or phonons. Starting from HSE06, the levels and orbitals are iterated in both G and the screening, first plainly and then with the attraction between electrons and holes in the screening."], "by_quantity": ["band gap, least direct gap: QSGW with the vertex"], "in_general": "Quasiparticle self-consistent GW, with a vertex that adds the attraction between electrons and holes to its screening, and so removes most of plain QSGW's excess. A like method missed measured gaps by 0.3 eV on average over 101 crystals (Großmann and colleagues, 2025). Spin–orbit coupling and phonons, which both narrow gaps, are left out. Our DFT code calculates the first step and VASP the further cycles. Our own scripts extrapolate the first step in plane waves and k-points, add the cycles' change, corrected for their coarse mesh, and interpolate onto denser bands."}, "notes": ["QSGW with the vertex, by VASP on top of our DFT code's G₀W₀, on the structure that r²SCAN+rVV10 relaxed in our DFT code, without spin–orbit coupling or phonons. Starting from HSE06, the levels and orbitals are iterated in both G and the screening, first plainly and then with the attraction between electrons and holes in the screening.", "The attraction between electrons and holes makes the electrons screen more strongly, and that is what narrows the gap.", "Spin–orbit coupling on Te can narrow the gap by tenths of an eV or more where its p or d states form a band edge, above all a degenerate one."], "values": {"band_gap_by_QSGW_with_the_vertex_in_eV": 1.94, "least_direct_gap_by_QSGW_with_the_vertex_in_eV": 1.94}, "structure": {"cell": {"a": 6.52}, "sites": [["Cd", "4a", 0, 0, 0], ["Te", "4c", 0.25, 0.25, 0.25]], "relaxed_in": "r²SCAN+rVV10", "starting_structure": "a measured one from the Crystallography Open Database"}, "notes_on_the_results": {"notes": ["Band gap by QSGW with the vertex: 1.94 eV, direct, at Γ.", "Between the two edge states HSE06 gives a gap of 1.58 eV, one step of GW from it gives 1.97, QSGW gives 2.11 and QSGW with the vertex gives 1.94."], "on_the_method": {"caveats": ["The vertex's step is from 16 k-points, with 9 filled bands and 69 empty ones. The numerical error is about ±0.20 eV, its largest part from the wide broadening with which the cycles were run."], "uncertainty_of_the_calculation": {"band gap": "0.2 eV"}}}, "run_times": {"this_calculation": ["Our DFT code, G₀W₀@HSE06 quasiparticle energies with their ground state, 2 runs (2 atoms, 175 bands, 100 eV screening cutoff): 32 s (4×4×4 k-mesh) and 69 s (5×5×5 k-mesh) on 4 vCPUs (AMD EPYC).", "Our DFT code, G₀W₀@r²SCAN quasiparticle energies with their ground state, 3 runs (2 atoms, 2×2×2 k-mesh): from 3 s (175 bands, 100 eV screening cutoff) to 2.6 min (1,277 bands, 400 eV screening cutoff) on 4 vCPUs (Intel Xeon), summing to 3.1 min.", "Our DFT code, G₀W₀@r²SCAN quasiparticle energies with their ground state (2 atoms, 2×2×2 k-mesh, 2,331 bands, 600 eV screening cutoff): 3.6 min on 16 vCPUs (Intel Xeon).", "Our DFT code, r²SCAN+rVV10 single point with band energies, 2 runs (2 atoms, 5×5×5 k-mesh): 2 s (bands at 13 k-points) and 3 s (bands at 3 k-points) on 4 vCPUs."]}}